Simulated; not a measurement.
{"formula": "KMn(CO3)F", "space_group": "P-6c2", "property": "infrared spectrum", "method": {"name": "r²SCAN+U (U = 1.7 eV on Mn), from the harmonic vibrations at Γ and the Born charges, with those charges from Berry phases, and with the electronic permittivity in HSE06", "program": "dft", "known_error": "In our tests of r²SCAN on 200 measured infrared and Raman lines of 41 crystals, half of the frequencies were within 1.6% and nine in ten within 7%, soft ones worst, but no intensity was compared with a measurement; none of those tests was on a magnet."}, "notes": ["In our tests HSE06's electronic permittivity was 5% below the measured one in MnO, and 7 to 25% below PBEsol+U's in four oxides.", "By symmetry, the optical modes are 2A1′ + 4E″, seen in Raman spectra alone; 4A2″, seen in infrared spectra alone; 9E′, seen in both Raman and infrared spectra; and 3A1″ + 4A2′, seen in neither.", "Only a few kinds of bond are examined in naming a mode's motion, so it may also stretch others.", "The magnetic order has less symmetry than the atoms, and the modes are averaged over its domains, so any splitting that it causes is left out.", "The lines are at their harmonic, transverse frequencies. Stability away from Γ wasn't calculated. Intensities are areas, averaged over directions and for a mole of the formula as it's written. A relative one has the largest as 100, and is null where symmetry forbids the line. Brackets give the direction of the field that is absorbed. Only the main shares of the kinetic energy are given.", "The remaining notes are on the crystal's structure and ground state.", "In our tests on oxides of divalent Mn or Ni, the gap in r²SCAN with a U was mostly too narrow, by up to 1.8 eV.", "r²SCAN+U can choose the wrong magnetic order, or give one to a crystal that really has none."], "values": {"infrared_active_lines": 13, "strongest_line_cm-1": 1446, "its_intensity_km_per_mol": 2653, "total_intensity_km_per_mol": 3714, "highest_polar_longitudinal_frequency_cm-1": 1542, "lines": [{"frequency_cm-1": 89, "symmetry": "E′ (⊥ c)", "relative_intensity": 0, "raman_active": true, "kinetic_energy": "Mn 51%, O 39%"}, {"frequency_cm-1": 95, "symmetry": "E″", "relative_intensity": null, "raman_active": true, "kinetic_energy": "F 68%, O 31%"}, {"frequency_cm-1": 105, "symmetry": "E″", "relative_intensity": null, "raman_active": true, "kinetic_energy": "K 90%"}, {"frequency_cm-1": 125, "symmetry": "E′ (⊥ c)", "relative_intensity": 6, "raman_active": true, "kinetic_energy": "K 61%, F 34%"}, {"frequency_cm-1": 155, "symmetry": "A2″ (∥ c)", "relative_intensity": 0, "raman_active": false, "kinetic_energy": "K 50%, Mn 41%"}, {"frequency_cm-1": 158, "symmetry": "E′ (⊥ c)", "relative_intensity": 0, "raman_active": true, "kinetic_energy": "F 54%, Mn 17%, K 16%"}, {"frequency_cm-1": 167, "symmetry": "A1″", "relative_intensity": null, "raman_active": false, "kinetic_energy": "O 62%, Mn 21%, C 17%", "motion": "shifts CO₃ groups"}, {"frequency_cm-1": 177, "symmetry": "A2′", "relative_intensity": null, "raman_active": false, "kinetic_energy": "K 97%"}, {"frequency_cm-1": 189, "symmetry": "A2″ (∥ c)", "relative_intensity": 6, "raman_active": false, "kinetic_energy": "O 47%, K 27%", "motion": "shifts CO₃ groups"}, {"frequency_cm-1": 189, "symmetry": "E″", "relative_intensity": null, "raman_active": true, "kinetic_energy": "O 90%", "motion": "turns CO₃ groups"}, {"frequency_cm-1": 212, "symmetry": "E″", "relative_intensity": null, "raman_active": true, "kinetic_energy": "O 69%, F 31%", "motion": "turns CO₃ groups"}, {"frequency_cm-1": 242, "symmetry": "A2′", "relative_intensity": null, "raman_active": false, "kinetic_energy": "O 91%", "motion": "turns CO₃ groups"}, {"frequency_cm-1": 261, "symmetry": "E′ (⊥ c)", "relative_intensity": 0, "raman_active": true, "kinetic_energy": "Mn 49%, O 41%", "motion": "stretches Mn–O"}, {"frequency_cm-1": 262, "symmetry": "E′ (⊥ c)", "relative_intensity": 16, "raman_active": true, "kinetic_energy": "Mn 48%, O 42%", "motion": "stretches Mn–O"}, {"frequency_cm-1": 273, "symmetry": "A1′", "relative_intensity": null, "raman_active": true, "kinetic_energy": "O 100%", "motion": "turns CO₃ groups"}, {"frequency_cm-1": 279, "symmetry": "A1″", "relative_intensity": null, "raman_active": false, "kinetic_energy": "Mn 79%, O 16%"}, {"frequency_cm-1": 379, "symmetry": "A2″ (∥ c)", "relative_intensity": 8, "raman_active": false, "kinetic_energy": "F 83%", "motion": "stretches Mn–F"}, {"frequency_cm-1": 428, "symmetry": "A2′", "relative_intensity": null, "raman_active": false, "kinetic_energy": "F 89%", "motion": "stretches Mn–F"}, {"frequency_cm-1": 726, "symmetry": "E′ (⊥ c)", "relative_intensity": 0, "raman_active": true, "kinetic_energy": "O 93%", "motion": "bends CO₃ groups"}, {"frequency_cm-1": 727, "symmetry": "E′ (⊥ c)", "relative_intensity": 1, "raman_active": true, "kinetic_energy": "O 93%", "motion": "bends CO₃ groups"}, {"frequency_cm-1": 841, "symmetry": "A2″ (∥ c)", "relative_intensity": 1, "raman_active": false, "kinetic_energy": "C 79%, O 21%", "motion": "bends CO₃ groups"}, {"frequency_cm-1": 850, "symmetry": "A1″", "relative_intensity": null, "raman_active": false, "kinetic_energy": "C 78%, O 22%", "motion": "bends CO₃ groups"}, {"frequency_cm-1": 1091, "symmetry": "A2′", "relative_intensity": null, "raman_active": false, "kinetic_energy": "O 100%", "motion": "stretches C–O symmetrically"}, {"frequency_cm-1": 1091, "symmetry": "A1′", "relative_intensity": null, "raman_active": true, "kinetic_energy": "O 100%", "motion": "stretches C–O symmetrically"}, {"frequency_cm-1": 1441, "symmetry": "E′ (⊥ c)", "relative_intensity": 0, "raman_active": true, "kinetic_energy": "C 73%, O 27%", "motion": "stretches C–O antisymmetrically"}, {"frequency_cm-1": 1446, "symmetry": "E′ (⊥ c)", "relative_intensity": 100, "raman_active": true, "kinetic_energy": "C 74%, O 26%", "motion": "stretches C–O antisymmetrically"}]}, "structure": {"cell": {"a": 5.118, "c": 8.456}, "sites": [["K", "2a", 0, 0, 0], ["Mn", "2d", "1/3", "2/3", 0.25], ["C", "2f", "2/3", "1/3", 0.25], ["O", "6k", 0.3949, 0.1094, 0.25], ["F", "2c", "1/3", "2/3", 0]], "relaxed_in": "r²SCAN+U (U = 1.7 eV on Mn)", "starting_structure": "a calculated one from the Open Quantum Materials Database"}, "ground_state": {"method": "r²SCAN+U", "program": "dft", "energy_above_hull_meV_per_atom": 0, "magnetic_order": "antiferromagnetic"}, "notes_on_the_results": {"notes": ["The Born charges, as means over directions and each element's atoms, are 1.21 for K, 2.31 for Mn, 2.13 for C, −1.48 for O and −1.21 for F. A line's dipole needn't follow from the mean Born charges, since their principal values run from 0.25 to 3.07 for C, from −2.49 to −0.68 for O and from −1.85 to −0.89 for F."]}, "run_times": {"this_property": ["r²SCAN+U finite-difference Γ-point phonons with their ground state (28 atoms, 24 k-points, spin-polarised): 8.0 min on 16 vCPUs (Intel Xeon).", "r²SCAN+U single point with Berry-phase polarisation, 27 runs (28 atoms, 45 k-points, spin-polarised): 10 to 79 s each on 16 vCPUs, summing to 13 min.", "HSE06 single point (28 atoms, 12 k-points, spin-polarised): 22 s on 16 vCPUs (AMD EPYC).", "HSE06 DFPT permittivity and Born charges with their ground state (28 atoms, 12 k-points, further k-points of its own for the field's response, spin-polarised): 3.8 min on 32 vCPUs (Intel Xeon).", "Together these used 7.6 vCPU-hours."]}}